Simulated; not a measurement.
{"formula": "BiFe2SnO6", "space_group": "P1", "property": "band gap and magnetic moments under pressure", "method": {"name": "r²SCAN+U (U = 2.5 eV on Fe), from cells of slightly less and more volume with the shape and atoms relaxed, at 0 K", "program": "dft", "known_error": "In our tests of r²SCAN on nine mostly stiff crystals without moments, the gap's dE/d ln V was on average 1.0 eV from the measured one and its dE/dP 7 meV per GPa, though a soft crystal's error per GPa can be many times that, and those tests say nothing of a magnet's slopes."}, "notes": ["The slopes leave out spin–orbit coupling, which can change them.", "The remaining notes are on the crystal's structure and ground state.", "In our tests on oxides, the gap in r²SCAN with a U missed measured ones by 0.5 eV on average, and was about as often too wide as too narrow.", "r²SCAN+U can choose the wrong magnetic order, or give one to a crystal that really has none."], "caution": "Some of these results are doubtful; see the notes after them.", "values": {"gap_slope_with_pressure_meV_per_GPa": -20.8, "gap_slope_with_log_volume_eV": 3.03, "least_direct_gap_slope_with_log_volume_eV": 0.68, "log_moment_slope_with_log_volume": 0.13, "hydrostatic_bulk_modulus_GPa": 146}, "structure": {"cell": {"a": 5.4, "b": 5.399, "c": 5.748, "alpha": 91.05, "beta": 117.03, "gamma": 119.78}, "sites": [["Bi", "1a", 0, 0, 0], ["Fe", "1a", 0.5465, 0.2703, 0.8335], ["Fe", "1a", 0.564, 0.7837, 0.3548], ["Sn", "1a", 0.9659, 0.4855, 0.4596], ["O", "1a", 0.0511, 0.1856, 0.6374], ["O", "1a", 0.0881, 0.4507, 0.1671], ["O", "1a", 0.4418, 0.8814, 0.6422], ["O", "1a", 0.5147, 0.0705, 0.1699], ["O", "1a", 0.7046, 0.6319, 0.158], ["O", "1a", 0.7516, 0.5787, 0.6364]], "relaxed_in": "r²SCAN+U (U = 2.5 eV on Fe)", "starting_structure": "a calculated one from the Alexandria database"}, "ground_state": {"method": "r²SCAN+U", "program": "dft", "energy_above_hull_meV_per_atom": 85, "band_gap_eV": 1.14, "band_gap_with_spin_orbit_eV": 1.1, "magnetic_order": "ferrimagnetic"}, "notes_on_the_results": {"notes": ["With 2% less and more volume (steps of 0.02 in ln V), and the shape and atoms relaxed, in the same magnetic order, the pressure changes by +3.00 and −2.82 GPa, which is a bulk modulus of 146 GPa. Each 1% of volume changes a by 0.24%, b by 0.20% and c by 0.48%, and the angles too.", "The r²SCAN+U gap changes by −57 meV when squeezed and by +64 meV when stretched, so dE/d ln V is 3.03 eV and dE/dP is −20.8 meV per GPa.", "The least direct gap changes by −12 meV when squeezed and by +15 meV when stretched, so its dE/d ln V is 0.68 eV and its dE/dP is −4.7 meV per GPa.", "The integral of the spin density's size, which is 0.86 μB per atom, changes by −0.27% when squeezed and by +0.27% when stretched, so d ln m/d ln V is 0.13. The net moment doesn't change.", "A slope of under 1 eV in the volume is within the method's error, so even its sign is unsure."]}, "run_times": {"this_property": ["r²SCAN+U relaxation in a fixed cell, 9 runs (10 atoms, 7×7×7 k-mesh, spin-polarised): from 34 s (1 step) to 2.6 min (7 steps) on 16 vCPUs (AMD EPYC), summing to 16 min.", "r²SCAN+U single point with band energies, 3 runs (10 atoms, 7×7×7 k-mesh, spin-polarised): from 35 s (bands at 125 k-points) to 44 s (bands at 131 k-points) on 16 vCPUs (AMD EPYC), summing to 1.9 min.", "Together these used 4.9 vCPU-hours."]}}